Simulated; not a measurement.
{"formula": "MgHfCuIn", "space_group": "P4mm", "property": "magnetic moments under pressure", "method": {"name": "r²SCAN, from cells of slightly less and more volume with the shape and atoms relaxed, at 0 K", "program": "dft", "known_error": "In our tests of r²SCAN on three strongly magnetic metals, the net moment's fall with pressure was within 12% of the measured one in two of them, but three times too small in YFe₂, and in 29 crystals whose d ln m/d ln V was 1 or more, another meta-GGA found no magnetic order in half, and typically differed by a factor of two in the rest."}, "notes": ["The values leave out spin–orbit coupling."], "caution": "Some of these results are doubtful; see the notes after them.", "values": {"log_moment_slope_with_log_volume": null, "hydrostatic_bulk_modulus_GPa": 73.4}, "structure": {"cell": {"a": 3.123, "c": 7.719}, "sites": [["Mg", "1a", 0, 0, 0], ["Hf", "1a", 0, 0, 0.4219], ["Cu", "1b", 0.5, 0.5, 0.2071], ["In", "1b", 0.5, 0.5, 0.7105]], "relaxed_in": "r²SCAN", "starting_structure": "a calculated one from the Alexandria database"}, "ground_state": {"method": "r²SCAN", "program": "dft", "energy_above_hull_meV_per_atom": 74, "magnetic_order": "ferromagnetic", "kind_of_order_is_decided_in_this_method": false}, "notes_on_the_results": {"notes": ["With 2% less and more volume (steps of 0.02 in ln V), and the shape and atoms relaxed, in the same magnetic order, the pressure changes by +1.62 and −1.32 GPa, which is a bulk modulus of 73.4 GPa. Each 1% of volume changes a by 0.23% and c by 0.54%.", "The integral of the spin density's size, which is 0.07 μB per atom, changes by −30.18% when squeezed and by +90.79% when stretched. Those make no single slope, as where the spin state changes. The squeezed side alone gives a d ln m/d ln V of 15.09 and the stretched side 45.40, and neither counts as a result.", "The remaining notes are on the crystal's structure and ground state.", "The magnetic order is undecided, since the lowest states are too close to rank with confidence. DFT often gives a metal weak moments that the real one lacks, so this one's may not be real."]}, "run_times": {"this_property": ["r²SCAN relaxation in a fixed cell, 7 runs (4 atoms, 2,700 k-points, spin-polarised): from 25 s (3 steps) to 87 s (5 steps) on 16 vCPUs, summing to 6.6 min."]}}